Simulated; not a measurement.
{"formula": "Ca2CuGa6", "space_group": "P-3m1", "property": "electric field gradients and quadrupole couplings", "method": {"name": "r²SCAN", "program": "dft", "known_error": "In our tests on 74 crystals, 83 quadrupole couplings of various elements lay typically 10% from the measured ones, and within 25% four times in five, though small ones can be far off."}, "notes": ["The gradients are for atoms at rest. Vzz is the tensor's principal value of largest size. A coupling is the size of eQVzz/h, for the isotope's tabulated quadrupole moment Q (Stone, IAEA, INDC(NDS)-0833, 2021)."], "caution": "Some of these results are doubtful; see the notes after them.", "values": {"sites": {"Ca": {"Vzz_1e21_V_per_m2": 1.17, "asymmetry": 0.0, "isotope": "43Ca", "quadrupole_coupling_size_MHz": 1.16, "highest_NQR_line_MHz": 0.248}, "Cu": {"Vzz_1e21_V_per_m2": -0.71, "asymmetry": 0.0, "Vzz_axis": "along c", "isotope": "63Cu", "quadrupole_coupling_size_MHz": 3.77, "highest_NQR_line_MHz": 1.89}, "Ga": {"Vzz_1e21_V_per_m2": -4.58, "asymmetry": 0.87, "isotope": "69Ga", "quadrupole_coupling_size_MHz": 18.9, "highest_NQR_line_MHz": 10.6}}}, "structure": {"cell": {"a": 5.766, "c": 5.869}, "sites": [["Ca", "2d", "1/3", "2/3", 0.1358], ["Cu", "1a", 0, 0, 0], ["Ga", "6i", 0.1711, 0.8289, 0.6731]], "relaxed_in": "r²SCAN", "starting_structure": "a calculated one from the Alexandria database"}, "ground_state": {"method": "r²SCAN", "program": "dft", "energy_above_hull_meV_per_atom": 81, "magnetic_order": "none"}, "notes_on_the_results": {"notes": ["By Löwdin's projections, Cu's d orbitals hold 9.69 electrons, and dxy + dx²−y² − (dxz + dyz)/2 − dz² is +0.03, with z along the axis of Vzz. These counts move charge from anions to cations, so they compare only between sites with like neighbours, and to about 0.03 electron. A positive imbalance makes Vzz more positive, but uneven p orbitals, which aren't counted, often outweigh it.", "At Ca and Ga, a coarser mesh of k-points may change the gradient by up to a quarter, or by 0.04 × 10²¹ V/m² where it is small.", "Where the asymmetry is near 1, Vzz's sign and axis say little."]}, "run_times": {"this_property": ["r²SCAN single point with electric field gradients, 2 runs (9 atoms): 12 s (11×11×11 k-mesh) and 19 s (14×14×14 k-mesh) on 16 vCPUs (AMD EPYC).", "r²SCAN single point (9 atoms, 675 k-points): 26 s on 4 vCPUs (AMD EPYC).", "Together these used 10 vCPU-minutes."]}}